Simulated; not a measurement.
{"formula": "Sc3In3HfSe8", "space_group": "R-3m", "property": "lattice thermal conductivity", "of": {"temperature_K": 300}, "method": {"name": "the phonons' Boltzmann equation with three-phonon, four-phonon and isotope scattering but none by electrons, and wave-like tunnelling between branches, on forces from r²SCAN+rVV10", "program": "The DFT code, phono3py 4.13 and FourPhonon 1.3, with our own scripts for the force constants", "known_error": "In our test of r²SCAN near 300 K on 7 crystals with such strongly damped phonons, it was typically a factor of 1.4 from the measured value, and mostly too low. None of those was a metal or a magnet, or held hydrogen."}, "notes": ["The crystal is taken as perfectly ordered, and any mixing of its elements on one kind of site, as in a solid solution, would usually lower the conductivity, and greatly if their masses differ widely.", "The conductivity is a mean over directions, for the perfect lattice as it is at 0 K, whether or not that survives to this temperature.", "The force constants were fitted to the forces in 84 randomly displaced supercells, without the long-range forces of Born charges, for which the crystal's gap in r²SCAN+rVV10 is too narrow.", "The strongest bonds set the cubic forces' share, which says little of a loosely held atom.", "The carriers' medians are weighted by the heat that each mode carries, and that of the free path needn't be the product of the other two. These medians follow whichever modes still carry the heat, so more scattering can raise them.", "The carriers' speed along a direction is only its part that way, and the figures that name no direction are of the mean.", "Branches are counted from the lowest at each wavevector.", "The phonons' mesh has 441 wavevectors, and a listed mode's share of the heat is that of all its equivalent wavevectors together. The modes nearest Γ also stand for the longer waves that the mesh misses, so their shares, and those of the lowest frequencies, depend on the mesh. The four-phonon rates are sampled at random, so the lifetime and share of a mode that is scattered mostly that way can be far off.", "Tunnelling between branches is in the conductivity, and is left out of the shares of the heat and of the medians.", "As calculated, the crystal has no gap, or one of under 0.1 eV. Heat that electrons carry, which is most of a good metal's, is left out, and so is their scattering of phonons.", "An element's sites are numbered in the order in which the structure lists them.", "The heat capacity and the diffusivity too are the vibrations' alone.", "Wavevectors q are in the reciprocal axes of the conventional cell.", "The values leave out spin–orbit coupling."], "caution": "Some of these results are doubtful; see the notes after them.", "structure": {"cell": {"a": 7.708, "c": 22.849}, "sites": [["Sc", "9d", 0.5, 0, 0.5], ["In", "9e", 0.5, 0, 0], ["Hf", "3b", 0, 0, 0.5], ["Se", "6c", 0, 0, 0.2334], ["Se", "18h", 0.165, 0.835, 0.5673]], "relaxed_in": "r²SCAN+rVV10", "starting_structure": "a calculated one from the Alexandria database"}, "values": {"conductivity_W_per_m_K": 0.8, "conductivity_by_axis_W_per_m_K": {"a": 0.99, "b": 0.99, "c": 0.42}, "isotopically_pure_conductivity_W_per_m_K": 0.81, "conductivity_in_100_nm_grains_W_per_m_K": 0.71, "conductivity_by_axis_within_one_100_nm_grain_W_per_m_K": {"a": 0.9, "b": 0.9, "c": 0.35}, "frequency_below_which_heat_is_carried_in_100_nm_grains_cm-1": {"50%": 55, "90%": 220}, "percent_of_heat_by_the_lowest_three_branches_in_100_nm_grains": 40, "lattice_thermal_diffusivity_mm2_per_s": 0.53, "isochoric_heat_capacity_MJ_per_m3_K": 1.52, "heat_carriers": {"median_free_path_nm": 3.8, "median_speed_km_per_s": 1.8, "median_lifetime_ps": 2.8, "percent_of_heat_capacity_that_carries_half_the_heat": 2.3}, "heat_carriers_along_the_best_direction": {"median_speed_km_per_s": 1.3, "median_lifetime_ps": 2.4, "percent_of_heat_capacity_that_carries_half_the_heat": 2.0}, "heat_carriers_along_the_worst_direction": {"median_speed_km_per_s": 1.2, "median_lifetime_ps": 8.2, "percent_of_heat_capacity_that_carries_half_the_heat": 0.26}, "frequency_below_which_heat_is_carried_cm-1": {"50%": 45, "90%": 220}, "percent_of_heat_by_frequency_cm-1": {"0 to 25": 28, "25 to 50": 25, "50 to 75": 11, "75 to 100": 3, "100 to 125": 4, "125 to 150": 4, "150 to 175": 5, "175 to 200": 2, "200 to 225": 11, "225 to 250": 4, "over 250": 3}, "percent_of_heat_by_branch": {"1": 17, "2": 20, "3": 10, "4": 1, "5": 1, "6": 3, "7 to 45": 48}, "modes_that_carry_the_most_heat": [{"branch": 2, "at": "q = (1/7, 0, 0)", "equivalent_wavevectors": 6, "frequency_cm-1": 17, "speed_km_per_s": 2.4, "lifetime_ps": 28, "percent_of_heat": 7.3}, {"branch": 2, "at": "q = (0, 1/7, 1/3)", "equivalent_wavevectors": 6, "frequency_cm-1": 16, "speed_km_per_s": 2.0, "lifetime_ps": 35, "percent_of_heat": 5.1}, {"branch": 3, "at": "q = (1/7, 0, 1/3)", "equivalent_wavevectors": 6, "frequency_cm-1": 29, "speed_km_per_s": 3.2, "lifetime_ps": 10, "percent_of_heat": 4.0}, {"branch": 3, "at": "q = (0, 0, 1/3)", "equivalent_wavevectors": 2, "frequency_cm-1": 17, "speed_km_per_s": 3.4, "lifetime_ps": 20, "percent_of_heat": 2.3}, {"branch": 1, "at": "q = (1/7, 0, 2/3)", "equivalent_wavevectors": 6, "frequency_cm-1": 24, "speed_km_per_s": 2.0, "lifetime_ps": 19, "percent_of_heat": 2.1}, {"branch": 1, "at": "q = (1/7, 0, 0)", "equivalent_wavevectors": 6, "frequency_cm-1": 14, "speed_km_per_s": 2.0, "lifetime_ps": 11, "percent_of_heat": 2.0}, {"branch": 1, "at": "q = (0, 1/7, 1/3)", "equivalent_wavevectors": 6, "frequency_cm-1": 16, "speed_km_per_s": 1.8, "lifetime_ps": 17, "percent_of_heat": 1.9}, {"branch": 3, "at": "q = (0, 1/7, 1/3)", "equivalent_wavevectors": 6, "frequency_cm-1": 33, "speed_km_per_s": 3.4, "lifetime_ps": 4.1, "percent_of_heat": 1.8}], "heat_capacity_weighted_anharmonic_linewidth_percent_of_frequency": 5.9, "that_linewidth_without_four_phonon_scattering_percent": 3.3, "cubic_forces_at_classical_thermal_displacements_percent_of_harmonic": 20, "four_phonon_percent_of_heat_carrying_phonons_scattering": 23, "tunnelling_percent_of_conductivity": 23}, "ground_state": {"method": "r²SCAN+rVV10", "program": "dft", "energy_above_hull_meV_per_atom": 27, "magnetic_order": "none"}, "notes_on_the_results": {"notes": ["The conductivity would be 44% higher without four-phonon scattering, and unchanged in the relaxation-time approximation.", "Our own correction for the longest sound waves, which phono3py's mesh samples poorly, gives 9% of the conductivity.", "The grains' walls are taken to scatter every phonon. The conductivity in grains includes 0.18 W/(m K) of tunnelling, which was calculated again with the walls' scattering added to the modes' widths. The values by axis within one grain include tunnelling.", "Tunnelling isn't calculated again for the mean values without four-phonon scattering and with one isotope of each element, but is held at 0.18 W/(m K).", "By the fitted force constants, the lowest optical mode at Γ is 32 cm⁻¹, moving the atoms mostly perpendicular to c, with 97% of its kinetic energy on In; and the lowest mode of the waves that double the cell, at q = (0, 1/2, 1), is 26 cm⁻¹, with 47% of its kinetic energy on In, 42% on Se (27% on Se2 and 15% on Se1) and 11% on Sc. Under 40 cm⁻¹ the fit can be off by tens of cm⁻¹, and can hide a weak instability. A mode can be low because its atoms are heavy, so these shares needn't show which atom is held most loosely.", "At 300 K its phonons are strongly damped. Heat then also shifts their frequencies, which is left out, and can change the value by a third or more.", "A separate calculation of its harmonic spectrum, by frozen waves, found no imaginary mode at its own wavevectors.", "The remaining notes are on the crystal's structure and ground state.", "In r²SCAN+rVV10, a gap as narrow as this crystal's is often half the real one, or less."]}, "run_times": {"this_property": ["Drawing of randomly displaced supercells: 2 s on 4 vCPUs (AMD EPYC).", "r²SCAN+rVV10 single point, 88 runs: from 28 s (45 atoms, 18 k-points) to 2.2 min (75 atoms, 24 k-points) on 16 vCPUs (AMD EPYC), summing to 89 min.", "phono3py and FourPhonon, phonon Boltzmann transport with three-phonon scattering and randomly sampled four-phonon processes, after a fit of force constants to given forces (15 atoms, 441 three-phonon q-points): 4.8 min on 16 vCPUs (AMD EPYC).", "Together these used 25 vCPU-hours."]}}